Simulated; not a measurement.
{"series": "As on O's site in In2O3, at each charge, as a scatterer of heat", "what_changes": "the charge", "about": "These values are gathered from the members' own records, and the series may have further members that aren't given here. A pair of members is compared in the methods that have both. The methods disagree on it if two put it in opposite orders, each by more than any stated margin, and it's otherwise too close to tell if one is within that margin. Signs are counted likewise. A percentage is null where the mean size is within the margin. Agreement between methods doesn't show that they're right.", "quantities": [{"quantity": "the thermal resistivity that 1e20 defects per cm³ add at 300 K, in m K/kW", "methods_and_checks": ["Each value is from VASP's force constants in that method, our T-matrix for one defect, and phono3py's Boltzmann equation, with our own sum over the three lowest branches. HSE06 and PBEsol take part of their force constants from r²SCAN, so the three aren't independent. Scattering by free carriers is left out, and for dopants that give them the measured added resistivity is typically four times r²SCAN's. For other impurities r²SCAN's is typically off by a factor of 1.6, either way. Both missed our pass mark of 1.5. Defects nearly always lower the conductivity, so the tally of signs says little here."], "members": [{"member": "a charge of +3", "note": "In r²SCAN the guest has moved 1.7 Å off the site of the O that it replaces, so it isn't a plain substitution, and is more like an interstitial beside a vacancy.", "r²SCAN": 61.1, "HSE06": 59.4, "PBEsol": 68.8}, {"member": "a charge of +1", "note": "In r²SCAN the guest has moved 0.9 Å off the site of the O that it replaces, so it isn't a plain substitution.", "r²SCAN": 32.7, "HSE06": 30.2, "PBEsol": 36.3}], "agreement": {"all methods": {"on_each_member's_sign": {"agree": 2, "disagree": 0}, "on_each_pair's_order": {"agree": 1, "disagree": 0}}, "HSE06 against r²SCAN": {"on_each_member's_sign": {"agree": 2, "disagree": 0}, "on_each_pair's_order": {"agree": 1, "disagree": 0}, "mean_difference": -2.1, "mean_absolute_difference_as_percent_of_the_mean_size": 4.5, "mean_absolute_difference_in_changes_between_members_as_percent_of_their_mean_size": 2.8}, "PBEsol against r²SCAN": {"on_each_member's_sign": {"agree": 2, "disagree": 0}, "on_each_pair's_order": {"agree": 1, "disagree": 0}, "mean_difference": 5.65, "mean_absolute_difference_as_percent_of_the_mean_size": 12.0, "mean_absolute_difference_in_changes_between_members_as_percent_of_their_mean_size": 14.4}}}, {"quantity": "the fall in the conductivity, as a mean over directions, at 300 K with 1e20 defects per cm³, in per cent", "methods_and_checks": ["Each value is from VASP's force constants in that method, our T-matrix for one defect, and phono3py's Boltzmann equation, with our own sum over the three lowest branches. HSE06 and PBEsol take part of their force constants from r²SCAN, so the three aren't independent. Scattering by free carriers is left out, and for dopants that give them the measured added resistivity is typically four times r²SCAN's. For other impurities r²SCAN's is typically off by a factor of 1.6, either way. Both missed our pass mark of 1.5. Defects nearly always lower the conductivity, so the tally of signs says little here."], "members": [{"member": "a charge of +3", "note": "In r²SCAN the guest has moved 1.7 Å off the site of the O that it replaces, so it isn't a plain substitution, and is more like an interstitial beside a vacancy.", "r²SCAN": 44.0, "HSE06": 42.2, "PBEsol": 45.6}, {"member": "a charge of +1", "note": "In r²SCAN the guest has moved 0.9 Å off the site of the O that it replaces, so it isn't a plain substitution.", "r²SCAN": 29.7, "HSE06": 27.0, "PBEsol": 30.7}], "agreement": {"margin": 1.0, "all methods": {"on_each_member's_sign": {"agree": 2, "disagree": 0}, "on_each_pair's_order": {"agree": 1, "disagree": 0}}, "HSE06 against r²SCAN": {"on_each_member's_sign": {"agree": 2, "disagree": 0}, "on_each_pair's_order": {"agree": 1, "disagree": 0}, "mean_difference": -2.25, "mean_absolute_difference_as_percent_of_the_mean_size": 6.1, "mean_absolute_difference_in_changes_between_members_as_percent_of_their_mean_size": 6.3}, "PBEsol against r²SCAN": {"on_each_member's_sign": {"agree": 2, "disagree": 0}, "on_each_pair's_order": {"agree": 1, "disagree": 0}, "mean_difference": 1.3, "mean_absolute_difference_as_percent_of_the_mean_size": 3.5, "mean_absolute_difference_in_changes_between_members_as_percent_of_their_mean_size": 4.2}}}, {"quantity": "the guest's mean stiffness against being moved alone, as a change in per cent from that of the atom that it replaces", "methods_and_checks": ["Each value is from VASP's force constants in that method, our T-matrix for one defect, and phono3py's Boltzmann equation, with our own sum over the three lowest branches. HSE06 and PBEsol take part of their force constants from r²SCAN, so the three aren't independent. Scattering by free carriers is left out, and for dopants that give them the measured added resistivity is typically four times r²SCAN's. For other impurities r²SCAN's is typically off by a factor of 1.6, either way. Both missed our pass mark of 1.5."], "members": [{"member": "a charge of +3", "note": "In r²SCAN the guest has moved 1.7 Å off the site of the O that it replaces, so it isn't a plain substitution, and is more like an interstitial beside a vacancy.", "r²SCAN": 59.0, "HSE06": 68.0, "PBEsol": 54.0}, {"member": "a charge of +1", "note": "In r²SCAN the guest has moved 0.9 Å off the site of the O that it replaces, so it isn't a plain substitution.", "r²SCAN": 40.0, "HSE06": 47.0, "PBEsol": 38.0}], "agreement": {"margin": 2.0, "all methods": {"on_each_member's_sign": {"agree": 2, "disagree": 0}, "on_each_pair's_order": {"agree": 1, "disagree": 0}}, "HSE06 against r²SCAN": {"on_each_member's_sign": {"agree": 2, "disagree": 0}, "on_each_pair's_order": {"agree": 1, "disagree": 0}, "mean_difference": 8.0, "mean_absolute_difference_as_percent_of_the_mean_size": 16.2, "mean_absolute_difference_in_changes_between_members_as_percent_of_their_mean_size": 10.5}, "PBEsol against r²SCAN": {"on_each_member's_sign": {"agree": 2, "disagree": 0}, "on_each_pair's_order": {"agree": 1, "disagree": 0}, "mean_difference": -3.5, "mean_absolute_difference_as_percent_of_the_mean_size": 7.1, "mean_absolute_difference_in_changes_between_members_as_percent_of_their_mean_size": 15.8}}}]}